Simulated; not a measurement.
{"material": "A free film of rutile (P4₂/mnm) GeO2 with (100) faces, 6 layers of cations thick, at its crystal's own lattice, bare", "series": ["A free film of a compound in the phase rutile (P4₂/mnm) with (100) faces, 6 layers of cations thick, at its crystal's own lattice, bare. What changes is the compound.", "A free film of GeO2, about 1.5 nm thick, at its crystal's own lattice, bare. What changes is the phase and its face.", "A free film of rutile (P4₂/mnm) GeO2 with (100) faces, at its crystal's own lattice, bare. What changes is the thickness."], "method": "Plane-wave PAW DFT in VASP 6.6.1, with static nuclei and a 600 eV cutoff, on a neutral periodic film of Ge6O12 with 14 Å of vacuum and a dipole correction. It was cut from the crystal's r²SCAN+rVV10 structure (indexed on a cell of 4.404, 4.404 and 2.875 Å at 90.0°, 90.0° and 90.0°), with a face of 2.875 × 4.404 Å at 90.0°. Energies are on a 6×2 k-mesh that is shifted off Γ. Levels are on a 6×4 one with Γ, which can miss a band's edge, and so are HSE06's energies, as differences from r²SCAN+rVV10's. One-shot HSE06 is HSE06's energy and levels on r²SCAN+rVV10's orbitals, without self-consistency. There is no vibrational energy, substrate or electrode. The learned potential PET-MAD, with an electrostatic term of ours, relaxed 124 arrangements of a face on 1 cut between the layers of cations, with the inside held, and then 10 whole films. With its steps, r²SCAN+rVV10 relaxed 1 structure. No larger cell was searched, and no other phase unless the film fell into it. Every atom was free, with no symmetry. The other functionals' values are single points on that structure and on its crystal's. By our own marks, a film keeps its phase if at most a twentieth of its middle layers' bonds break, as few are new, and as vectors they lie within 0.35 Å of the crystal's on average. A bond that moves by over 1.2 Å counts as broken.", "known_errors": ["r²SCAN+rVV10's bare surface energies, as means over Wulff shapes, against 17 measured on oxides, nearly all by calorimetry on powders: 28% off on average (our mark is 25%), and 7 are too large in size; the changes between them are 79% off (mark 50%), and 37 of 49 go the right way. This missed our marks. The measurements disagree too: monoclinic ZrO2 has 3.45 J/m² by its heat of solution (Radha et al., 2009), and 1.93 by that of adsorbing water (Drazin and Castro, 2015).", "r²SCAN+rVV10's shifts of the outer atoms, against 18 from diffraction on TiO2, Al2O3, MgO and ZnO: 64% off on average (our mark is 40%), and 12 are too large in size; 16 of 18 have the right sign. This missed our marks.", "The crystals' ionisation energies in HSE06, one-shot or self-consistent, against 9 from photoemission on oxides and GaN: 7% off on average (our mark is 10%), and 3 are too large in size; the changes between them are 71% off (mark 50%), and 24 of 27 go the right way. This missed our marks.", "A search with twice the effort, from another seed, found a lower form, by over 0.02 J/m², in 0 of 40 bare films that keep their phase. The largest gain was 0.00 J/m², or 0% of their mean surface energy.", "The records give the forms so found, but a film with no such start may have missed as much.", "In PBEsol, Quantum ESPRESSO's energies for each area differ from VASP's by 1.1% on average, in 82 of our bare films.", "On average over the 15 of our bare GeO2 films that had both, one-shot HSE06 differs from self-consistent HSE06 by 0.5% in the energy for each area, +0.01 eV (+0.1%) in the ionisation energy and -0.02 eV (-0.6%) in the gap."], "thickness_at_the_crystal's_density_nm": 1.32, "r²SCAN+rVV10_phase": "Of the 18 bonds that its middle has as cut, it has broken 0, and it has made 0 new. As vectors they lie 0.02 Å from the crystal's. The coordination there is 6.0. So it keeps its phase.", "energies": {"about": "The film's energy over that of its crystal, for the area of its two faces, so it's their mean.", "surface_energy_J_per_m2": {"r²SCAN+rVV10": 1.475, "r²SCAN": 1.193, "PBEsol": 1.034, "LDA": 1.37, "one-shot HSE06": 1.042, "HSE06": 1.035, "spread_as_percent_of_the_main_value": 30}, "the_compound's_usual_phase": "rutile (P4₂/mnm)", "the_film's_energy_over_that_phase's_crystal_meV_per_cation": {"r²SCAN+rVV10": 388.5, "r²SCAN": 314.4, "PBEsol": 272.4, "LDA": 360.8, "one-shot HSE06": 274.6, "HSE06": 272.7}}, "r²SCAN+rVV10_stress": {"about": "The film's stress beyond its crystal's, as the mean of its two faces. It's positive where a face would shrink, and x is along the cell's first axis.", "surface_stress_N_per_m": {"xx": 6.09, "yy": -0.75, "xy": 0.0}}, "levels_eV": {"the_top's_vacuum_over_the_bottom's": {"r²SCAN+rVV10": 0.0, "r²SCAN": 0.0, "PBEsol": 0.0, "LDA": 0.0, "HSE06": 0.0}, "about_the_edges": "Against the vacuum beside each face. The film's own edges are its last filled and first empty levels, wherever in the film they lie. The crystal's edges are those of the bulk, placed by the mean potential at the middle layers' cations, so they leave out surface states and confinement.", "the_film's_own_edges": {"r²SCAN+rVV10": {"top": {"ionisation_energy": 8.76, "electron_affinity": 5.99}, "bottom": {"ionisation_energy": 8.76, "electron_affinity": 5.99}, "gap": 2.77}, "one-shot HSE06": {"top": {"ionisation_energy": 9.65, "electron_affinity": 5.68}, "bottom": {"ionisation_energy": 9.65, "electron_affinity": 5.68}, "gap": 3.97}, "HSE06": {"top": {"ionisation_energy": 9.68, "electron_affinity": 5.66}, "bottom": {"ionisation_energy": 9.68, "electron_affinity": 5.66}, "gap": 4.03}}, "the_crystal's_edges": {"r²SCAN+rVV10": {"top": {"ionisation_energy": 8.64, "electron_affinity": 6.18}, "bottom": {"ionisation_energy": 8.64, "electron_affinity": 6.18}, "gap": 2.46}, "one-shot HSE06": {"top": {"ionisation_energy": 9.55, "electron_affinity": 5.87}, "bottom": {"ionisation_energy": 9.55, "electron_affinity": 5.87}, "gap": 3.68}, "HSE06": {"top": {"ionisation_energy": 9.57, "electron_affinity": 5.84}, "bottom": {"ionisation_energy": 9.57, "electron_affinity": 5.84}, "gap": 3.73}}}, "r²SCAN+rVV10_structure": {"about": "Coordinations are Hoppe's effective ones, with their weighted bond lengths. An anion's charge is Bader's, with its hydrogens'. A face's anions are those down to 1.2 Å under its outer layer of cations.", "space_group_within_0.05_A": "Pmn2_1", "its_cut_leaves_two_like_faces": true, "the_crystal": {"coordination": 6.0, "bond_A": 1.887, "bader_charge_e": 2.59, "anions": ["4 O on 3 cations at 1.89 Å, -1.30 e"]}, "layers_of_cations_from_the_top": {"coordination": [4.8, 6.0, 6.0, 6.0, 6.0, 4.8], "bond_A": [1.861, 1.885, 1.888, 1.888, 1.885, 1.861], "bader_charge_e": [2.45, 2.58, 2.59, 2.59, 2.58, 2.45]}, "spacings_between_them_A": [2.201, 2.208, 2.205, 2.208, 2.201], "their_changes_from_the_crystal's_percent": [0.0, 0.3, 0.1, 0.3, 0.0], "each_face's_anions_and_any_foreign_ones_inside": {"top": ["1 O on 2 cations at 1.81 Å, -1.17 e", "1 O on 3 cations at 1.93 Å, -1.27 e"], "bottom": ["1 O on 2 cations at 1.81 Å, -1.17 e", "1 O on 3 cations at 1.93 Å, -1.27 e"]}, "cell_A": [[2.875, 0.0, 0.0], [0.0, 4.404, 0.0], [0.0, 0.0, 27.0]], "fractional_positions": {"O": "0.9965 0.3620 0.7400; 0.9967 0.7296 0.6756; 0.4968 0.2120 0.6525; 0.4970 0.8051 0.5914; 0.9971 0.3045 0.5720; 0.9973 0.6987 0.5096; 0.4974 0.1987 0.4904; 0.4975 0.8045 0.4280; 0.9975 0.3050 0.4086; 0.9976 0.7119 0.3475; 0.4975 0.2295 0.3244; 0.4975 0.8619 0.2600", "Ge": "0.4966 0.4836 0.7041; 0.9970 0.0015 0.6226; 0.4973 0.5016 0.5408; 0.9975 0.0016 0.4592; 0.4976 0.5014 0.3774; 0.9975 0.9836 0.2959"}}, "run_times": ["a crystal's r²SCAN+rVV10 relaxation in VASP, with steps from PET-MAD (6 atoms): 347 s on 16 vCPUs (AMD EPYC).", "a search of the faces with the learned potential PET-MAD, 2 runs (18 atoms): 103 to 115 s each on 16 vCPUs (AMD EPYC).", "a film's r²SCAN+rVV10 relaxation in VASP, with steps from PET-MAD (18 atoms): 622 s on 16 vCPUs (AMD EPYC).", "a film's single points in VASP, in r²SCAN+rVV10, r²SCAN, PBEsol and the LDA, with Bader's charges by critic2 (18 atoms): 535 s on 16 vCPUs (Intel Xeon).", "a film's one-shot HSE06 single point in VASP, after one in r²SCAN+rVV10 (18 atoms): 430 s on 16 vCPUs (AMD EPYC).", "a film's HSE06 single point in VASP, after one in r²SCAN+rVV10 (18 atoms): 3,570 s on 32 vCPUs (Intel Xeon).", "a crystal's single points in VASP, in r²SCAN+rVV10, r²SCAN, PBEsol and the LDA, with Bader's charges by critic2 (6 atoms): 140 s on 8 vCPUs (Intel Xeon).", "a crystal's one-shot HSE06 single point in VASP, after one in r²SCAN+rVV10 (6 atoms): 509 s on 8 vCPUs (AMD EPYC).", "a crystal's HSE06 single point in VASP, after one in r²SCAN+rVV10, 2 runs (6 atoms): 2,113 to 4,934 s each on 32 vCPUs (AMD EPYC).", "a crystal's single points in VASP, in r²SCAN+rVV10, r²SCAN, PBEsol and the LDA, with Bader's charges by critic2 (6 atoms): 267 s on 16 vCPUs (AMD EPYC).", "a crystal's one-shot HSE06 single point in VASP, after one in r²SCAN+rVV10 (6 atoms): 287 s on 16 vCPUs (Intel Xeon)."]}